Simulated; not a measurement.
{"series": "Selective deposition: Mo(CO)₆ [hexacarbonylmolybdenum], with no inhibitor, on two surfaces. The first is bare Mo(110), and the second is each member in turn", "what_changes": "the second surface", "about": "These values are gathered from the members' own records, and the series may have further members that aren't given here. A pair of members is compared in the methods that have both. The methods disagree on it if two put it in opposite orders, each by more than any stated margin, and it's otherwise too close to tell if one is within that margin. Signs are counted likewise. A percentage is null where the mean size is within the margin. Agreement between methods doesn't show that they're right.", "quantities": [{"quantity": "log₁₀ of the precursor's uptake on the first surface over that on the second, at 250 °C", "methods_and_checks": ["Plane-wave PAW DFT, on periodic slabs. Learned potentials quenched any glass and proposed the poses and paths, and r²SCAN+rVV10 refined the lowest, so it gives the structures, bond lengths and charges. The other functionals' energies are single points on those structures, with hybrids only where the slab has a gap. A lower pose or path may exist, and only a few sorts of first reaction were searched. Rates are by transition-state theory, with the precursor at 10 Pa, and some vibrations only estimated. They can't exceed the collisions, so methods that reach that limit agree whatever their barriers. The precursor's uptake is how often an empty site gains it for at least a second. Where the bound molecule stays that long, every collision is assumed to count, less any that a calculated saddle before that state turns back. Otherwise it's the collisions times the chance of its likeliest reaction that leaves its central atom there. It has a range where a product can fall back or carry that atom off, or where the whole molecule, if it ignored its neighbours, would fill most sites but leaves within a second, as the further step that uses that state up takes a second or no time. Where r²SCAN+rVV10 has a by-product leave within that second, its calculated exit is the further step, and gives no range. A method that gives a member such a range has no value for it, so the tallies leave it out, and can overstate the agreement. An H that splits off on a metal is assumed not to return. rev-vdW-DF2 and optB88-vdW are close kin, so their agreement shows little. A star marks what is bound to the surface, and ·H a molecule or ligand that has taken up a hydrogen. This method's transition states missed our check against measurements: r²SCAN+rVV10 put 18 of 19, mostly of small molecules on silicon and metals, lower against the gas than experiments do, and was off by 0.38 eV on average (76% of their mean size, or 3.7 decades in a rate at 250 °C), and rev-vdW-DF2 by 0.30 eV (59%). A second check judged r²SCAN+rVV10's mean errors by pass marks that we fixed beforehand. Its measurements are mostly of small molecules, and its desorptions mostly of weakly bound ones, near 200 K. The 55 free-energy barriers to desorption from metals were 22% off, mostly too high, which passes, but is no better than guessing one value for all (rev-vdW-DF2 was 30% off, mostly too low, and misses). Without Au and Ag r²SCAN+rVV10's error is 32%, which would miss. The 31 on bare oxides and graphite were 18% off, which passes (rev-vdW-DF2 was 29% off, and misses). The 20 prefactors of desorption were 1.5 decades off, mostly too high, which only just passes, but is no better than guessing one value for all. The 16 free-energy barriers to a first reaction on metals were 26% off, mostly too low, which misses (rev-vdW-DF2 was 26% off, mostly too low, and misses). The 14 free-energy barriers to a layer's decomposition on metals were 51% off, mostly too high, which misses, and is no better than guessing one value for all (rev-vdW-DF2 was 50% off, and misses). The worst was four times too high, in a perfect layer that left its fragments no free site, and 3 more layers gave no value. The 10 chances that a precursor reacts at a collision were 4.2 decades off, too high in 8, which misses, and is no better than guessing one value for all (rev-vdW-DF2 was 4.0 decades off, too high in 8, and misses). About half of those references are our estimates from the dose that saturates a face, whereas the calculation is for its best site. The 12 chances that H₂ or CH₄ reacts at a collision with a metal were 1.6 decades off, too high in 12, which passes (rev-vdW-DF2 was 1.0 decades off, too high in 10, and passes). The 43 full layers' densities were 27% off, which misses. On metals the outcome was right for 42 of 43 molecules that react on heating, and 18 of 27 that leave whole, which misses. Another 5 of its slowest cases hadn't ended. No rate was checked for a precursor of Mo, Ru or Hf, on a native oxide, or for any precursor on a layer. Such calculations failed our test of whether they predict a measured selectivity. A kinetic rule, which we fixed beforehand, turned their energies into a call of growth on one surface, on the other, or with no selectivity. It was right for 22 of 50 published cases (44%), where always saying “no selectivity” is right for 25. Of the 25 selective cases it got 6 and had 3 backwards, and it called 9 of the other 25 selective. Where all the functionals agreed it was right for 19 of 38. On 24 further cases it got 11, as does that same guess. This tests the slabs, the energies and that rule together, and says nothing of any one energy's accuracy. The simpler comparisons of rates that are given here weren't tested themselves, and neither they nor the methods' agreement should be read as a forecast of whether or where a film grows. Each surface is one small, ideal patch, which is taken to stay as it is. A rate is that of the most reactive site that was found, however scarce, so a face with few such sites can seem as reactive as one with many. Steps, grain boundaries, dirt, later reactions, the precursor's decomposition in the gas and the growth of nuclei are left out, so a ratio of first steps' rates isn't a film's selectivity."], "members": [{"member": "4H-SiC(0001), with one H on each top Si atom", "note": "By r²SCAN+rVV10, on Mo(110) the precursor binds by 5.4 eV and stays, and is assumed to be taken up at every collision, which is an upper limit, as any barrier on its way in is left out. On Mo(110) its bound state already has a bond far longer than in the gas, and so is partly reacted. On H-terminated SiC the precursor is taken up by reacting (Mo(CO)₆ → Mo(CO)₅* + CO), at under 10^-10 s⁻¹. On H-terminated SiC that reaction may have an easier way than the one that is given, so the rate may be too low. Its calculated uptake is at least tenfold faster on Mo(110) by all 3 methods. Its binding on Mo(110) has these doubts. The bound molecule has a bond far longer than in the gas (Mo–C, by 22%), so it's only loosely called whole. Its reaction on H-terminated SiC has these doubts. Its saddle is very loose, or another motion's.", "r²SCAN+rVV10": 16.0, "rev-vdW-DF2": 16.1, "optB88-vdW": 14.0}, {"member": "4H-SiC(0001), with one OH on each top Si atom", "note": "By r²SCAN+rVV10, on Mo(110) the precursor binds by 5.4 eV and stays, and is assumed to be taken up at every collision, which is an upper limit, as any barrier on its way in is left out. On Mo(110) its bound state already has a bond far longer than in the gas, and so is partly reacted. On hydroxylated SiC the precursor is taken up by reacting (Mo(CO)₆ → Mo(CO)₅* + CO), at under 10^-10 s⁻¹. Its calculated uptake is at least tenfold faster on Mo(110) by all 3 methods. Its binding on Mo(110) has these doubts. The bound molecule has a bond far longer than in the gas (Mo–C, by 22%), so it's only loosely called whole.", "r²SCAN+rVV10": 14.7, "rev-vdW-DF2": 15.9, "optB88-vdW": 13.3}, {"member": "AlN(0001), with NH₂ on three in four of the top Al atoms and NH₃ on the rest", "note": "By r²SCAN+rVV10, on Mo(110) the precursor binds by 5.4 eV and stays, and is assumed to be taken up at every collision, which is an upper limit, as any barrier on its way in is left out. On Mo(110) its bound state already has a bond far longer than in the gas, and so is partly reacted. On AlN the precursor is taken up by reacting (Mo(CO)₆ → Mo(CO)₅* + CO), at about 10^-9 s⁻¹. Its calculated uptake is at least tenfold faster on Mo(110) by all 3 methods. Its binding on Mo(110) has these doubts. The bound molecule has a bond far longer than in the gas (Mo–C, by 22%), so it's only loosely called whole.", "r²SCAN+rVV10": 13.6, "rev-vdW-DF2": 14.8, "optB88-vdW": 12.2}, {"member": "GaN(0001), with OH on three in four of the top Ga atoms and H₂O on the rest", "note": "By r²SCAN+rVV10, on Mo(110) the precursor binds by 5.4 eV and stays, and is assumed to be taken up at every collision, which is an upper limit, as any barrier on its way in is left out. On Mo(110) its bound state already has a bond far longer than in the gas, and so is partly reacted. On GaN the precursor is taken up by reacting (Mo(CO)₆ → Mo(CO)₅* + CO), at about 10^-10 s⁻¹. Its calculated uptake is at least tenfold faster on Mo(110) by all 3 methods. Its binding on Mo(110) has these doubts. The bound molecule has a bond far longer than in the gas (Mo–C, by 22%), so it's only loosely called whole.", "r²SCAN+rVV10": 13.7, "rev-vdW-DF2": 15.5, "optB88-vdW": 12.9}, {"member": "aminated monoclinic HfO₂(001), with 3.8 bridging NH₂ and 3.8 bridging OH per nm²", "note": "By r²SCAN+rVV10, on Mo(110) the precursor binds by 5.4 eV and stays, and is assumed to be taken up at every collision, which is an upper limit, as any barrier on its way in is left out. On Mo(110) its bound state already has a bond far longer than in the gas, and so is partly reacted. On nitrided HfO₂ the precursor is taken up by reacting (Mo(CO)₆ → Mo(CO)₅* + CO), at about 10^-7 s⁻¹, or at about 10^-1 s⁻¹ if the product of another path (Mo(CO)₆ → MoC₆O₆*, with new covalent bonds), which can fall back, is used up at once. Its calculated uptake is at least tenfold faster on Mo(110) by all 3 methods. Its binding on Mo(110) has these doubts. The bound molecule has a bond far longer than in the gas (Mo–C, by 22%), so it's only loosely called whole."}, {"member": "amorphous HfO₂ with 6.7 F per nm²", "note": "By r²SCAN+rVV10, on Mo(110) the precursor binds by 5.4 eV and stays, and is assumed to be taken up at every collision, which is an upper limit, as any barrier on its way in is left out. On Mo(110) its bound state already has a bond far longer than in the gas, and so is partly reacted. On fluorinated HfO₂ the precursor is taken up by reacting (Mo(CO)₆ → Mo(CO)₅* + CO), at about 10^-5 s⁻¹. Its calculated uptake is at least tenfold faster on Mo(110) by all 3 methods. Its binding on Mo(110) has these doubts. The bound molecule has a bond far longer than in the gas (Mo–C, by 22%), so it's only loosely called whole. Its binding on fluorinated HfO₂ has these doubts. The face has rearranged under the bound molecule, in that 1 of its Hf–F bonds parted. The binding includes that, and no barrier to it was searched for. D3's coefficients for Mo switch near these structures, by a step of about 0.08 eV for each such atom, so HSE06-D3(BJ)'s values are less sure.", "r²SCAN+rVV10": 9.6, "rev-vdW-DF2": 12.7, "optB88-vdW": 9.5}, {"member": "amorphous HfO₂ with 6.7 OH per nm²", "note": "By r²SCAN+rVV10, on Mo(110) the precursor binds by 5.4 eV and stays, and is assumed to be taken up at every collision, which is an upper limit, as any barrier on its way in is left out. On Mo(110) its bound state already has a bond far longer than in the gas, and so is partly reacted. On HfO₂ the precursor is taken up by reacting (Mo(CO)₆ → Mo(CO)₅* + CO), at about 10^-4 s⁻¹. Its calculated uptake is at least tenfold faster on Mo(110) by all 3 methods. Its binding on Mo(110) has these doubts. The bound molecule has a bond far longer than in the gas (Mo–C, by 22%), so it's only loosely called whole.", "r²SCAN+rVV10": 8.1, "rev-vdW-DF2": 10.4, "optB88-vdW": 7.5}, {"member": "amorphous InGaZnO₄ with 6.9 OH per nm²", "note": "By r²SCAN+rVV10, on Mo(110) the precursor binds by 5.4 eV and stays, and is assumed to be taken up at every collision, which is an upper limit, as any barrier on its way in is left out. On Mo(110) its bound state already has a bond far longer than in the gas, and so is partly reacted. On InGaZnO₄ the precursor is taken up by reacting (Mo(CO)₆ → Mo(CO)₅* + CO), at about 10^-4 s⁻¹. Its calculated uptake is at least tenfold faster on Mo(110) by all 3 methods. Its binding on Mo(110) has these doubts. The bound molecule has a bond far longer than in the gas (Mo–C, by 22%), so it's only loosely called whole.", "r²SCAN+rVV10": 7.9, "rev-vdW-DF2": 10.4, "optB88-vdW": 7.2}, {"member": "amorphous SiO₂ with 4.1 F per nm²", "note": "By r²SCAN+rVV10, on Mo(110) the precursor binds by 5.4 eV and stays, and is assumed to be taken up at every collision, which is an upper limit, as any barrier on its way in is left out. On Mo(110) its bound state already has a bond far longer than in the gas, and so is partly reacted. On fluorinated SiO₂ the precursor is taken up by reacting (Mo(CO)₆ → Mo(CO)₅* + CO), at about 10^-9 s⁻¹. On fluorinated SiO₂ that reaction may have an easier way than the one that is given, so the rate may be too low. Its calculated uptake is at least tenfold faster on Mo(110) by all 3 methods. Its binding on Mo(110) has these doubts. The bound molecule has a bond far longer than in the gas (Mo–C, by 22%), so it's only loosely called whole. Its reaction on fluorinated SiO₂ has these doubts. Its saddle is very loose, or another motion's.", "r²SCAN+rVV10": 12.9, "rev-vdW-DF2": 14.3, "optB88-vdW": 10.9}, {"member": "amorphous SiO₂ with 4.1 OH per nm²", "note": "By r²SCAN+rVV10, on Mo(110) the precursor binds by 5.4 eV and stays, and is assumed to be taken up at every collision, which is an upper limit, as any barrier on its way in is left out. On Mo(110) its bound state already has a bond far longer than in the gas, and so is partly reacted. On SiO₂ the precursor is taken up by reacting (Mo(CO)₆ → Mo(CO)₅* + CO), at about 10^-5 s⁻¹. Its calculated uptake is at least tenfold faster on Mo(110) by all 3 methods. Its binding on Mo(110) has these doubts. The bound molecule has a bond far longer than in the gas (Mo–C, by 22%), so it's only loosely called whole.", "r²SCAN+rVV10": 8.8, "rev-vdW-DF2": 10.3, "optB88-vdW": 6.6}, {"member": "amorphous SiO₂ with 4.1 Si–CH₃ per nm²", "note": "By r²SCAN+rVV10, on Mo(110) the precursor binds by 5.4 eV and stays, and is assumed to be taken up at every collision, which is an upper limit, as any barrier on its way in is left out. On Mo(110) its bound state already has a bond far longer than in the gas, and so is partly reacted. On methylated SiO₂ the precursor is taken up by reacting (Mo(CO)₆ → Mo(CO)₅* + CO), at about 10^-8 s⁻¹. Its calculated uptake is at least tenfold faster on Mo(110) by all 3 methods. Its binding on Mo(110) has these doubts. The bound molecule has a bond far longer than in the gas (Mo–C, by 22%), so it's only loosely called whole.", "r²SCAN+rVV10": 11.8, "rev-vdW-DF2": 12.6, "optB88-vdW": 9.6}, {"member": "amorphous Si₂N₂O with 1.7 NH₂, 3.4 OH and 3.4 NH per nm²", "note": "By r²SCAN+rVV10, on Mo(110) the precursor binds by 5.4 eV and stays, and is assumed to be taken up at every collision, which is an upper limit, as any barrier on its way in is left out. On Mo(110) its bound state already has a bond far longer than in the gas, and so is partly reacted. On Si₂N₂O the precursor is taken up by reacting (Mo(CO)₆ → Mo(CO)₅* + CO), at about 10^-6 s⁻¹. Its calculated uptake is at least tenfold faster on Mo(110) by all 3 methods. Its binding on Mo(110) has these doubts. The bound molecule has a bond far longer than in the gas (Mo–C, by 22%), so it's only loosely called whole.", "r²SCAN+rVV10": 10.2, "rev-vdW-DF2": 11.5, "optB88-vdW": 8.8}, {"member": "amorphous Si₃N₄ with 4.3 F and 4.3 NH per nm²", "note": "By r²SCAN+rVV10, on Mo(110) the precursor binds by 5.4 eV and stays, and is assumed to be taken up at every collision, which is an upper limit, as any barrier on its way in is left out. On Mo(110) its bound state already has a bond far longer than in the gas, and so is partly reacted. On fluorinated Si₃N₄ the precursor is taken up by reacting (Mo(CO)₆ → Mo(CO)₅* + CO), at about 10^-8 s⁻¹. Its calculated uptake is at least tenfold faster on Mo(110) by all 3 methods. Its binding on Mo(110) has these doubts. The bound molecule has a bond far longer than in the gas (Mo–C, by 22%), so it's only loosely called whole.", "r²SCAN+rVV10": 11.9, "rev-vdW-DF2": 13.2, "optB88-vdW": 10.6}, {"member": "amorphous Si₃N₄ with 4.3 NH₂ and 4.3 NH per nm²", "note": "By r²SCAN+rVV10, on Mo(110) the precursor binds by 5.4 eV and stays, and is assumed to be taken up at every collision, which is an upper limit, as any barrier on its way in is left out. On Mo(110) its bound state already has a bond far longer than in the gas, and so is partly reacted. On Si₃N₄ the precursor is taken up by reacting (Mo(CO)₆ → Mo(CO)₅* + CO), at about 10^-6 s⁻¹. Its calculated uptake is at least tenfold faster on Mo(110) by all 3 methods. Its binding on Mo(110) has these doubts. The bound molecule has a bond far longer than in the gas (Mo–C, by 22%), so it's only loosely called whole.", "r²SCAN+rVV10": 10.3, "rev-vdW-DF2": 11.5, "optB88-vdW": 9.2}, {"member": "amorphous Ta₂O₅ with 4.7 OH per nm²", "note": "By r²SCAN+rVV10, on Mo(110) the precursor binds by 5.4 eV and stays, and is assumed to be taken up at every collision, which is an upper limit, as any barrier on its way in is left out. On Mo(110) its bound state already has a bond far longer than in the gas, and so is partly reacted. On Ta₂O₅ the precursor is taken up by reacting (Mo(CO)₆ → Mo(CO)₅* + CO), at about 10^-5 s⁻¹. Its calculated uptake is at least tenfold faster on Mo(110) by all 3 methods. Its binding on Mo(110) has these doubts. The bound molecule has a bond far longer than in the gas (Mo–C, by 22%), so it's only loosely called whole.", "r²SCAN+rVV10": 9.2, "rev-vdW-DF2": 11.5, "optB88-vdW": 8.5}, {"member": "amorphous TiO₂ with 4.1 OH per nm²", "note": "By r²SCAN+rVV10, on Mo(110) the precursor binds by 5.4 eV and stays, and is assumed to be taken up at every collision, which is an upper limit, as any barrier on its way in is left out. On Mo(110) its bound state already has a bond far longer than in the gas, and so is partly reacted. On TiO₂ the precursor is taken up by reacting (Mo(CO)₆ → Mo(CO)₅* + CO), at about 10^-6 s⁻¹. Its calculated uptake is at least tenfold faster on Mo(110) by all 3 methods. Its binding on Mo(110) has these doubts. The bound molecule has a bond far longer than in the gas (Mo–C, by 22%), so it's only loosely called whole.", "r²SCAN+rVV10": 10.5, "rev-vdW-DF2": 12.4, "optB88-vdW": 9.8}, {"member": "bare amorphous HfO₂", "note": "By r²SCAN+rVV10, on Mo(110) the precursor binds by 5.4 eV and stays, and is assumed to be taken up at every collision, which is an upper limit, as any barrier on its way in is left out. On Mo(110) its bound state already has a bond far longer than in the gas, and so is partly reacted. On bare HfO₂ the precursor is taken up by reacting (Mo(CO)₆ → Mo(CO)₅* + CO), at about 10^1 s⁻¹, or at about 10^4 s⁻¹ if the product of another path (Mo(CO)₆ → MoC₆O₆*, with new covalent bonds), which can fall back, is used up at once. Its calculated uptake is left undecided between the two by r²SCAN+rVV10 and optB88-vdW, but at least tenfold faster on Mo(110) by rev-vdW-DF2. It's over 1 s⁻¹ on both by r²SCAN+rVV10 and optB88-vdW. Its binding on Mo(110) has these doubts. The bound molecule has a bond far longer than in the gas (Mo–C, by 22%), so it's only loosely called whole. Its binding on bare HfO₂ has these doubts. D3's coefficients for Mo switch near these structures, by a step of about 0.09 eV for each such atom, so HSE06-D3(BJ)'s values are less sure."}, {"member": "chlorinated monoclinic HfO₂(-111), with 2.3 terminal Cl and 6.9 bridging Cl per nm²", "note": "By r²SCAN+rVV10, on Mo(110) the precursor binds by 5.4 eV and stays, and is assumed to be taken up at every collision, which is an upper limit, as any barrier on its way in is left out. On Mo(110) its bound state already has a bond far longer than in the gas, and so is partly reacted. On chlorinated HfO₂ the precursor is taken up by reacting (Mo(CO)₆ → Mo(CO)₅* + CO), at about 10^-9 s⁻¹. Its calculated uptake is at least tenfold faster on Mo(110) by all 3 methods. Its binding on Mo(110) has these doubts. The bound molecule has a bond far longer than in the gas (Mo–C, by 22%), so it's only loosely called whole.", "r²SCAN+rVV10": 13.3, "rev-vdW-DF2": 14.1, "optB88-vdW": 11.8}, {"member": "dried amorphous SiO₂, with strained, exposed Si and 1.4 free OH per nm²", "note": "By r²SCAN+rVV10, on Mo(110) the precursor binds by 5.4 eV and stays, and is assumed to be taken up at every collision, which is an upper limit, as any barrier on its way in is left out. On Mo(110) its bound state already has a bond far longer than in the gas, and so is partly reacted. On dried SiO₂ the precursor is taken up by reacting (Mo(CO)₆ → Mo(CO)₅* + CO), at about 10^-7 s⁻¹. Its calculated uptake is at least tenfold faster on Mo(110) by all 3 methods. Its binding on Mo(110) has these doubts. The bound molecule has a bond far longer than in the gas (Mo–C, by 22%), so it's only loosely called whole.", "r²SCAN+rVV10": 11.0, "rev-vdW-DF2": 12.3, "optB88-vdW": 8.7}, {"member": "hydroxylated monoclinic ZrO₂(-111), with 4.5 bridging OH per nm²", "note": "By r²SCAN+rVV10, on Mo(110) the precursor binds by 5.4 eV and stays, and is assumed to be taken up at every collision, which is an upper limit, as any barrier on its way in is left out. On Mo(110) its bound state already has a bond far longer than in the gas, and so is partly reacted. On ZrO₂ the precursor is taken up by reacting (Mo(CO)₆ → Mo(CO)₅* + CO), at about 10^-4 s⁻¹, or at about 10^-2 s⁻¹ if the product of another path (Mo(CO)₆ → MoC₆O₆*, with new covalent bonds), which can fall back, is used up at once. Its calculated uptake is at least tenfold faster on Mo(110) by all 3 methods. Its binding on Mo(110) has these doubts. The bound molecule has a bond far longer than in the gas (Mo–C, by 22%), so it's only loosely called whole."}, {"member": "hydroxylated rutile SnO₂(110), with 4.7 terminal OH and 4.7 bridging OH per nm²", "note": "By r²SCAN+rVV10, on Mo(110) the precursor binds by 5.4 eV and stays, and is assumed to be taken up at every collision, which is an upper limit, as any barrier on its way in is left out. On Mo(110) its bound state already has a bond far longer than in the gas, and so is partly reacted. On SnO₂ the precursor is taken up by reacting (Mo(CO)₆ → Mo(CO)₅* + CO), at about 10^-8 s⁻¹. Its calculated uptake is at least tenfold faster on Mo(110) by all 3 methods. Its binding on Mo(110) has these doubts. The bound molecule has a bond far longer than in the gas (Mo–C, by 22%), so it's only loosely called whole.", "r²SCAN+rVV10": 12.1, "rev-vdW-DF2": 13.3, "optB88-vdW": 10.7}, {"member": "hydroxylated wurtzite ZnO(0001), with 5.6 bridging OH per nm²", "note": "By r²SCAN+rVV10, on Mo(110) the precursor binds by 5.4 eV and stays, and is assumed to be taken up at every collision, which is an upper limit, as any barrier on its way in is left out. On Mo(110) its bound state already has a bond far longer than in the gas, and so is partly reacted. On ZnO the precursor is taken up by reacting (Mo(CO)₆ → MoC₆O₆*, with new covalent bonds, and then H₂O leaves to the gas, having formed from the face's own OH groups), at about 10^1 s⁻¹. On ZnO part of that reaction's way has no calculated top, so the rate may be too high. Its calculated uptake is at least tenfold faster on Mo(110) by all 3 methods. It's over 1 s⁻¹ on both by r²SCAN+rVV10 and optB88-vdW. Its binding on Mo(110) has these doubts. The bound molecule has a bond far longer than in the gas (Mo–C, by 22%), so it's only loosely called whole. Its reaction on ZnO has these doubts. Its by-product was taken away and the rest relaxed. A short scan of any bond that held it met nothing harder than the reaction itself, but no saddle was searched for, so the rate is an upper limit. Its reaction energy is that of a lower form of the product, to which no way was calculated.", "r²SCAN+rVV10": 2.9, "rev-vdW-DF2": 5.1, "optB88-vdW": 3.0}, {"member": "methylated amorphous SiO₂ (a model of SiOCH), with 2.8 Si–CH₃ and 1.4 OH per nm²", "note": "By r²SCAN+rVV10, on Mo(110) the precursor binds by 5.4 eV and stays, and is assumed to be taken up at every collision, which is an upper limit, as any barrier on its way in is left out. On Mo(110) its bound state already has a bond far longer than in the gas, and so is partly reacted. On SiOCH the precursor is taken up by reacting (Mo(CO)₆ → Mo(CO)₅* + CO), at about 10^-8 s⁻¹. Its calculated uptake is at least tenfold faster on Mo(110) by all 3 methods. Its binding on Mo(110) has these doubts. The bound molecule has a bond far longer than in the gas (Mo–C, by 22%), so it's only loosely called whole.", "r²SCAN+rVV10": 11.7, "rev-vdW-DF2": 12.5, "optB88-vdW": 9.6}, {"member": "α-cristobalite SiO₂(101) with 4.9 Cl per nm²", "note": "By r²SCAN+rVV10, on Mo(110) the precursor binds by 5.4 eV and stays, and is assumed to be taken up at every collision, which is an upper limit, as any barrier on its way in is left out. On Mo(110) its bound state already has a bond far longer than in the gas, and so is partly reacted. On chlorinated cristobalite the precursor is taken up by reacting (Mo(CO)₆ → Mo(CO)₅* + CO), at about 10^-10 s⁻¹. Its calculated uptake is at least tenfold faster on Mo(110) by all 3 methods. Its binding on Mo(110) has these doubts. The bound molecule has a bond far longer than in the gas (Mo–C, by 22%), so it's only loosely called whole.", "r²SCAN+rVV10": 13.8, "rev-vdW-DF2": 14.8, "optB88-vdW": 12.0}, {"member": "α-cristobalite SiO₂(101) with 4.9 NH₂ per nm²", "note": "By r²SCAN+rVV10, on Mo(110) the precursor binds by 5.4 eV and stays, and is assumed to be taken up at every collision, which is an upper limit, as any barrier on its way in is left out. On Mo(110) its bound state already has a bond far longer than in the gas, and so is partly reacted. On aminated cristobalite the precursor is taken up by reacting (Mo(CO)₆ → Mo(CO)₅* + CO), at about 10^-6 s⁻¹. Its calculated uptake is at least tenfold faster on Mo(110) by all 3 methods. Its binding on Mo(110) has these doubts. The bound molecule has a bond far longer than in the gas (Mo–C, by 22%), so it's only loosely called whole.", "r²SCAN+rVV10": 10.6, "rev-vdW-DF2": 11.7, "optB88-vdW": 9.0}, {"member": "α-cristobalite SiO₂(101) with 4.9 OCH₃ per nm²", "note": "By r²SCAN+rVV10, on Mo(110) the precursor binds by 5.4 eV and stays, and is assumed to be taken up at every collision, which is an upper limit, as any barrier on its way in is left out. On Mo(110) its bound state already has a bond far longer than in the gas, and so is partly reacted. On methoxylated cristobalite the precursor is taken up by reacting (Mo(CO)₆ → Mo(CO)₅* + CO), at about 10^-9 s⁻¹. On methoxylated cristobalite a reaction whose path wasn't found could be faster. Its calculated uptake is at least tenfold faster on Mo(110) by all 3 methods. Its binding on Mo(110) has these doubts. The bound molecule has a bond far longer than in the gas (Mo–C, by 22%), so it's only loosely called whole. Its binding on methoxylated cristobalite has these doubts. The search for poses also met a reacted state (Mo(CO)₆ → MoC₅O₅* + CO(CH₃)*, with what it took from the face in brackets) at about -0.9 eV in r²SCAN+rVV10, below the bound molecule and every product on the surface that is given. No path to it is given, so the molecule may be held more firmly than these values and rates suggest.", "r²SCAN+rVV10": 12.9, "rev-vdW-DF2": 15.2, "optB88-vdW": 11.8}, {"member": "α-cristobalite SiO₂(101) with 4.9 Si–H per nm²", "note": "By r²SCAN+rVV10, on Mo(110) the precursor binds by 5.4 eV and stays, and is assumed to be taken up at every collision, which is an upper limit, as any barrier on its way in is left out. On Mo(110) its bound state already has a bond far longer than in the gas, and so is partly reacted. On H-terminated cristobalite the precursor is taken up by reacting (Mo(CO)₆ → Mo(CO)₅* + CO), at under 10^-10 s⁻¹. On H-terminated cristobalite that reaction may have an easier way than the one that is given, so the rate may be too low. Its calculated uptake is at least tenfold faster on Mo(110) by all 3 methods. Its binding on Mo(110) has these doubts. The bound molecule has a bond far longer than in the gas (Mo–C, by 22%), so it's only loosely called whole. Its reaction on H-terminated cristobalite has these doubts. Another proposed path, which might be lower, came to nothing in DFT. Its saddle is very loose, or another motion's.", "r²SCAN+rVV10": 15.4, "rev-vdW-DF2": 16.4, "optB88-vdW": 13.8}, {"member": "α-cristobalite SiO₂(101) with 4.9 single silanols per nm²", "note": "By r²SCAN+rVV10, on Mo(110) the precursor binds by 5.4 eV and stays, and is assumed to be taken up at every collision, which is an upper limit, as any barrier on its way in is left out. On Mo(110) its bound state already has a bond far longer than in the gas, and so is partly reacted. On hydroxylated cristobalite the precursor is taken up by reacting (Mo(CO)₆ → Mo(CO)₅* + CO), at about 10^-8 s⁻¹. Its calculated uptake is at least tenfold faster on Mo(110) by all 3 methods. Its binding on Mo(110) has these doubts. The bound molecule has a bond far longer than in the gas (Mo–C, by 22%), so it's only loosely called whole.", "r²SCAN+rVV10": 11.9, "rev-vdW-DF2": 13.3, "optB88-vdW": 10.6}, {"member": "β-Si₃N₄(0001) with 6.0 Cl and 6.0 NH per nm²", "note": "By r²SCAN+rVV10, on Mo(110) the precursor binds by 5.4 eV and stays, and is assumed to be taken up at every collision, which is an upper limit, as any barrier on its way in is left out. On Mo(110) its bound state already has a bond far longer than in the gas, and so is partly reacted. On chlorinated Si₃N₄ the precursor is taken up by reacting (Mo(CO)₆ → Mo(CO)₅* + CO), at under 10^-10 s⁻¹. Its calculated uptake is at least tenfold faster on Mo(110) by all 3 methods. Its binding on Mo(110) has these doubts. The bound molecule has a bond far longer than in the gas (Mo–C, by 22%), so it's only loosely called whole.", "r²SCAN+rVV10": 15.4, "rev-vdW-DF2": 16.1, "optB88-vdW": 13.9}, {"member": "β-Si₃N₄(0001) with 6.0 OH and 6.0 NH per nm²", "note": "By r²SCAN+rVV10, on Mo(110) the precursor binds by 5.4 eV and stays, and is assumed to be taken up at every collision, which is an upper limit, as any barrier on its way in is left out. On Mo(110) its bound state already has a bond far longer than in the gas, and so is partly reacted. On hydroxylated Si₃N₄ the precursor is taken up by reacting (Mo(CO)₆ → Mo(CO)₅* + CO), at about 10^-9 s⁻¹. Its calculated uptake is at least tenfold faster on Mo(110) by all 3 methods. Its binding on Mo(110) has these doubts. The bound molecule has a bond far longer than in the gas (Mo–C, by 22%), so it's only loosely called whole.", "r²SCAN+rVV10": 13.1, "rev-vdW-DF2": 14.6, "optB88-vdW": 12.0}, {"member": "β-Si₃N₄(0001) with 6.0 Si–H and 6.0 NH per nm²", "note": "By r²SCAN+rVV10, on Mo(110) the precursor binds by 5.4 eV and stays, and is assumed to be taken up at every collision, which is an upper limit, as any barrier on its way in is left out. On Mo(110) its bound state already has a bond far longer than in the gas, and so is partly reacted. On H-terminated Si₃N₄ the precursor soon desorbs, and has no reaction, as far as our few DFT runs show, that leaves its central atom there. Its binding on Mo(110) has these doubts. The bound molecule has a bond far longer than in the gas (Mo–C, by 22%), so it's only loosely called whole."}]}, {"quantity": "the precursor's binding energy on the first clean surface less that on the second, in eV, which is negative where the first binds it more strongly", "methods_and_checks": ["Plane-wave PAW DFT, on periodic slabs. Learned potentials quenched any glass and proposed the poses and paths, and r²SCAN+rVV10 refined the lowest, so it gives the structures, bond lengths and charges. The other functionals' energies are single points on those structures, with hybrids only where the slab has a gap. A lower pose or path may exist, and only a few sorts of first reaction were searched. This method's transition states missed our check against measurements: r²SCAN+rVV10 put 18 of 19, mostly of small molecules on silicon and metals, lower against the gas than experiments do, and was off by 0.38 eV on average (76% of their mean size, or 3.7 decades in a rate at 250 °C), and rev-vdW-DF2 by 0.30 eV (59%). A second check judged r²SCAN+rVV10's mean errors by pass marks that we fixed beforehand. Its measurements are mostly of small molecules, and its desorptions mostly of weakly bound ones, near 200 K. The 55 free-energy barriers to desorption from metals were 22% off, mostly too high, which passes, but is no better than guessing one value for all (rev-vdW-DF2 was 30% off, mostly too low, and misses). Without Au and Ag r²SCAN+rVV10's error is 32%, which would miss. The 31 on bare oxides and graphite were 18% off, which passes (rev-vdW-DF2 was 29% off, and misses). The 20 prefactors of desorption were 1.5 decades off, mostly too high, which only just passes, but is no better than guessing one value for all. The 16 free-energy barriers to a first reaction on metals were 26% off, mostly too low, which misses (rev-vdW-DF2 was 26% off, mostly too low, and misses). The 14 free-energy barriers to a layer's decomposition on metals were 51% off, mostly too high, which misses, and is no better than guessing one value for all (rev-vdW-DF2 was 50% off, and misses). The worst was four times too high, in a perfect layer that left its fragments no free site, and 3 more layers gave no value. The 10 chances that a precursor reacts at a collision were 4.2 decades off, too high in 8, which misses, and is no better than guessing one value for all (rev-vdW-DF2 was 4.0 decades off, too high in 8, and misses). About half of those references are our estimates from the dose that saturates a face, whereas the calculation is for its best site. The 12 chances that H₂ or CH₄ reacts at a collision with a metal were 1.6 decades off, too high in 12, which passes (rev-vdW-DF2 was 1.0 decades off, too high in 10, and passes). The 43 full layers' densities were 27% off, which misses. On metals the outcome was right for 42 of 43 molecules that react on heating, and 18 of 27 that leave whole, which misses. Another 5 of its slowest cases hadn't ended. No rate was checked for a precursor of Mo, Ru or Hf, on a native oxide, or for any precursor on a layer. These are calculated steps on ideal slabs, and no forecast of whether or where a film grows, even where the methods agree. A rule that we built on such steps called 22 of 50 published cases of selective deposition rightly (44%), where always saying “no selectivity” gets 25."], "members": [{"member": "4H-SiC(0001), with one H on each top Si atom", "note": "Its binding on Mo(110) has these doubts. The bound molecule has a bond far longer than in the gas (Mo–C, by 22%), so it's only loosely called whole.", "r²SCAN+rVV10": -5.06, "rev-vdW-DF2": -4.5, "optB88-vdW": -4.11}, {"member": "4H-SiC(0001), with one OH on each top Si atom", "note": "Its binding on Mo(110) has these doubts. The bound molecule has a bond far longer than in the gas (Mo–C, by 22%), so it's only loosely called whole.", "r²SCAN+rVV10": -4.93, "rev-vdW-DF2": -4.46, "optB88-vdW": -4.01}, {"member": "AlN(0001), with NH₂ on three in four of the top Al atoms and NH₃ on the rest", "note": "Its binding on Mo(110) has these doubts. The bound molecule has a bond far longer than in the gas (Mo–C, by 22%), so it's only loosely called whole.", "r²SCAN+rVV10": -4.89, "rev-vdW-DF2": -4.42, "optB88-vdW": -3.98}, {"member": "GaN(0001), with OH on three in four of the top Ga atoms and H₂O on the rest", "note": "Its binding on Mo(110) has these doubts. The bound molecule has a bond far longer than in the gas (Mo–C, by 22%), so it's only loosely called whole.", "r²SCAN+rVV10": -4.91, "rev-vdW-DF2": -4.44, "optB88-vdW": -4.0}, {"member": "aminated monoclinic HfO₂(001), with 3.8 bridging NH₂ and 3.8 bridging OH per nm²", "note": "Its binding on Mo(110) has these doubts. The bound molecule has a bond far longer than in the gas (Mo–C, by 22%), so it's only loosely called whole.", "r²SCAN+rVV10": -4.71, "rev-vdW-DF2": -4.34, "optB88-vdW": -3.85}, {"member": "amorphous HfO₂ with 6.7 F per nm²", "note": "Its binding on Mo(110) has these doubts. The bound molecule has a bond far longer than in the gas (Mo–C, by 22%), so it's only loosely called whole. Its binding on fluorinated HfO₂ has these doubts. The face has rearranged under the bound molecule, in that 1 of its Hf–F bonds parted. The binding includes that, and no barrier to it was searched for. D3's coefficients for Mo switch near these structures, by a step of about 0.08 eV for each such atom, so HSE06-D3(BJ)'s values are less sure.", "r²SCAN+rVV10": -4.38, "rev-vdW-DF2": -4.07, "optB88-vdW": -3.58}, {"member": "amorphous HfO₂ with 6.7 OH per nm²", "note": "Its binding on Mo(110) has these doubts. The bound molecule has a bond far longer than in the gas (Mo–C, by 22%), so it's only loosely called whole.", "r²SCAN+rVV10": -4.6, "rev-vdW-DF2": -4.2, "optB88-vdW": -3.68}, {"member": "amorphous InGaZnO₄ with 6.9 OH per nm²", "note": "Its binding on Mo(110) has these doubts. The bound molecule has a bond far longer than in the gas (Mo–C, by 22%), so it's only loosely called whole.", "r²SCAN+rVV10": -4.6, "rev-vdW-DF2": -4.15, "optB88-vdW": -3.6}, {"member": "amorphous SiO₂ with 4.1 F per nm²", "note": "Its binding on Mo(110) has these doubts. The bound molecule has a bond far longer than in the gas (Mo–C, by 22%), so it's only loosely called whole.", "r²SCAN+rVV10": -4.69, "rev-vdW-DF2": -4.26, "optB88-vdW": -3.68}, {"member": "amorphous SiO₂ with 4.1 OH per nm²", "note": "Its binding on Mo(110) has these doubts. The bound molecule has a bond far longer than in the gas (Mo–C, by 22%), so it's only loosely called whole.", "r²SCAN+rVV10": -4.6, "rev-vdW-DF2": -4.13, "optB88-vdW": -3.56}, {"member": "amorphous SiO₂ with 4.1 Si–CH₃ per nm²", "note": "Its binding on Mo(110) has these doubts. The bound molecule has a bond far longer than in the gas (Mo–C, by 22%), so it's only loosely called whole.", "r²SCAN+rVV10": -4.8, "rev-vdW-DF2": -4.31, "optB88-vdW": -3.8}, {"member": "amorphous Si₂N₂O with 1.7 NH₂, 3.4 OH and 3.4 NH per nm²", "note": "Its binding on Mo(110) has these doubts. The bound molecule has a bond far longer than in the gas (Mo–C, by 22%), so it's only loosely called whole.", "r²SCAN+rVV10": -4.72, "rev-vdW-DF2": -4.28, "optB88-vdW": -3.77}, {"member": "amorphous Si₃N₄ with 4.3 F and 4.3 NH per nm²", "note": "Its binding on Mo(110) has these doubts. The bound molecule has a bond far longer than in the gas (Mo–C, by 22%), so it's only loosely called whole.", "r²SCAN+rVV10": -4.75, "rev-vdW-DF2": -4.28, "optB88-vdW": -3.79}, {"member": "amorphous Si₃N₄ with 4.3 NH₂ and 4.3 NH per nm²", "note": "Its binding on Mo(110) has these doubts. The bound molecule has a bond far longer than in the gas (Mo–C, by 22%), so it's only loosely called whole.", "r²SCAN+rVV10": -4.8, "rev-vdW-DF2": -4.36, "optB88-vdW": -3.88}, {"member": "amorphous Ta₂O₅ with 4.7 OH per nm²", "note": "Its binding on Mo(110) has these doubts. The bound molecule has a bond far longer than in the gas (Mo–C, by 22%), so it's only loosely called whole.", "r²SCAN+rVV10": -4.54, "rev-vdW-DF2": -4.16, "optB88-vdW": -3.6}, {"member": "amorphous TiO₂ with 4.1 OH per nm²", "note": "Its binding on Mo(110) has these doubts. The bound molecule has a bond far longer than in the gas (Mo–C, by 22%), so it's only loosely called whole.", "r²SCAN+rVV10": -4.64, "rev-vdW-DF2": -4.24, "optB88-vdW": -3.67}, {"member": "bare amorphous HfO₂", "note": "Its binding on Mo(110) has these doubts. The bound molecule has a bond far longer than in the gas (Mo–C, by 22%), so it's only loosely called whole. Its binding on bare HfO₂ has these doubts. D3's coefficients for Mo switch near these structures, by a step of about 0.09 eV for each such atom, so HSE06-D3(BJ)'s values are less sure.", "r²SCAN+rVV10": -4.17, "rev-vdW-DF2": -3.92, "optB88-vdW": -3.42}, {"member": "chlorinated monoclinic HfO₂(-111), with 2.3 terminal Cl and 6.9 bridging Cl per nm²", "note": "Its binding on Mo(110) has these doubts. The bound molecule has a bond far longer than in the gas (Mo–C, by 22%), so it's only loosely called whole.", "r²SCAN+rVV10": -4.87, "rev-vdW-DF2": -4.38, "optB88-vdW": -3.93}, {"member": "dried amorphous SiO₂, with strained, exposed Si and 1.4 free OH per nm²", "note": "Its binding on Mo(110) has these doubts. The bound molecule has a bond far longer than in the gas (Mo–C, by 22%), so it's only loosely called whole.", "r²SCAN+rVV10": -4.68, "rev-vdW-DF2": -4.25, "optB88-vdW": -3.67}, {"member": "hydroxylated monoclinic ZrO₂(-111), with 4.5 bridging OH per nm²", "note": "Its binding on Mo(110) has these doubts. The bound molecule has a bond far longer than in the gas (Mo–C, by 22%), so it's only loosely called whole.", "r²SCAN+rVV10": -4.63, "rev-vdW-DF2": -4.26, "optB88-vdW": -3.78}, {"member": "hydroxylated rutile SnO₂(110), with 4.7 terminal OH and 4.7 bridging OH per nm²", "note": "Its binding on Mo(110) has these doubts. The bound molecule has a bond far longer than in the gas (Mo–C, by 22%), so it's only loosely called whole.", "r²SCAN+rVV10": -4.9, "rev-vdW-DF2": -4.45, "optB88-vdW": -4.0}, {"member": "hydroxylated wurtzite ZnO(0001), with 5.6 bridging OH per nm²", "note": "Its binding on Mo(110) has these doubts. The bound molecule has a bond far longer than in the gas (Mo–C, by 22%), so it's only loosely called whole.", "r²SCAN+rVV10": -4.76, "rev-vdW-DF2": -4.45, "optB88-vdW": -3.94}, {"member": "methylated amorphous SiO₂ (a model of SiOCH), with 2.8 Si–CH₃ and 1.4 OH per nm²", "note": "Its binding on Mo(110) has these doubts. The bound molecule has a bond far longer than in the gas (Mo–C, by 22%), so it's only loosely called whole.", "r²SCAN+rVV10": -4.75, "rev-vdW-DF2": -4.27, "optB88-vdW": -3.76}, {"member": "α-cristobalite SiO₂(101) with 4.9 Cl per nm²", "note": "Its binding on Mo(110) has these doubts. The bound molecule has a bond far longer than in the gas (Mo–C, by 22%), so it's only loosely called whole.", "r²SCAN+rVV10": -4.88, "rev-vdW-DF2": -4.4, "optB88-vdW": -3.91}, {"member": "α-cristobalite SiO₂(101) with 4.9 NH₂ per nm²", "note": "Its binding on Mo(110) has these doubts. The bound molecule has a bond far longer than in the gas (Mo–C, by 22%), so it's only loosely called whole.", "r²SCAN+rVV10": -4.83, "rev-vdW-DF2": -4.39, "optB88-vdW": -3.88}, {"member": "α-cristobalite SiO₂(101) with 4.9 OCH₃ per nm²", "note": "Its binding on Mo(110) has these doubts. The bound molecule has a bond far longer than in the gas (Mo–C, by 22%), so it's only loosely called whole. Its binding on methoxylated cristobalite has these doubts. The search for poses also met a reacted state (Mo(CO)₆ → MoC₅O₅* + CO(CH₃)*, with what it took from the face in brackets) at about -0.9 eV in r²SCAN+rVV10, below the bound molecule and every product on the surface that is given. No path to it is given, so the molecule may be held more firmly than these values and rates suggest.", "r²SCAN+rVV10": -4.83, "rev-vdW-DF2": -4.39, "optB88-vdW": -3.86}, {"member": "α-cristobalite SiO₂(101) with 4.9 Si–H per nm²", "note": "Its binding on Mo(110) has these doubts. The bound molecule has a bond far longer than in the gas (Mo–C, by 22%), so it's only loosely called whole.", "r²SCAN+rVV10": -4.94, "rev-vdW-DF2": -4.44, "optB88-vdW": -3.99}, {"member": "α-cristobalite SiO₂(101) with 4.9 single silanols per nm²", "note": "Its binding on Mo(110) has these doubts. The bound molecule has a bond far longer than in the gas (Mo–C, by 22%), so it's only loosely called whole.", "r²SCAN+rVV10": -4.8, "rev-vdW-DF2": -4.34, "optB88-vdW": -3.84}, {"member": "β-Si₃N₄(0001) with 6.0 Cl and 6.0 NH per nm²", "note": "Its binding on Mo(110) has these doubts. The bound molecule has a bond far longer than in the gas (Mo–C, by 22%), so it's only loosely called whole.", "r²SCAN+rVV10": -4.96, "rev-vdW-DF2": -4.45, "optB88-vdW": -4.03}, {"member": "β-Si₃N₄(0001) with 6.0 OH and 6.0 NH per nm²", "note": "Its binding on Mo(110) has these doubts. The bound molecule has a bond far longer than in the gas (Mo–C, by 22%), so it's only loosely called whole.", "r²SCAN+rVV10": -4.7, "rev-vdW-DF2": -4.28, "optB88-vdW": -3.81}, {"member": "β-Si₃N₄(0001) with 6.0 Si–H and 6.0 NH per nm²", "note": "Its binding on Mo(110) has these doubts. The bound molecule has a bond far longer than in the gas (Mo–C, by 22%), so it's only loosely called whole.", "r²SCAN+rVV10": -4.88, "rev-vdW-DF2": -4.39, "optB88-vdW": -3.94}]}]}